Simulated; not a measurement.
{"formula": "Ba2Zn(BO3)2", "space_group": "R-3m", "property": "infrared spectrum", "method": {"name": "r²SCAN, from the harmonic vibrations at Γ and the Born charges", "program": "dft", "known_error": "In our tests of r²SCAN on 200 measured infrared and Raman lines of 41 crystals, half of the frequencies were within 1.6% and nine in ten within 7%, soft ones worst, but no intensity was compared with a measurement."}, "notes": ["By symmetry, the optical modes are 4A1g + 5Eg, seen in Raman spectra alone; 4A2u + 5Eu, seen in infrared spectra alone; and A1u + A2g, seen in neither.", "Only a few kinds of bond are examined in naming a mode's motion, so it may also stretch others.", "The lines are at their harmonic, transverse frequencies. Stability away from Γ wasn't calculated. Intensities are areas, averaged over directions and for a mole of the formula as it's written. A relative one has the largest as 100, and is null where symmetry forbids the line. Brackets give the direction of the field that is absorbed. Only the main shares of the kinetic energy are given.", "The remaining notes are on the crystal's structure and ground state.", "The gap in r²SCAN is typically 20 to 30% too narrow, by our tests."], "caution": "The crystal's structure or ground state is in some doubt; see the notes after the results.", "values": {"infrared_active_lines": 9, "strongest_line_cm-1": 1209, "its_intensity_km_per_mol": 5304, "total_intensity_km_per_mol": 8332, "highest_polar_longitudinal_frequency_cm-1": 1323, "lines": [{"frequency_cm-1": 59, "symmetry": "Eg", "relative_intensity": null, "raman_active": true, "kinetic_energy": "O 49%, Ba 46%"}, {"frequency_cm-1": 93, "symmetry": "A1g", "relative_intensity": null, "raman_active": true, "kinetic_energy": "Ba 100%"}, {"frequency_cm-1": 118, "symmetry": "A2u (∥ c)", "relative_intensity": 6, "raman_active": false, "kinetic_energy": "O 43%, Ba 39%"}, {"frequency_cm-1": 143, "symmetry": "Eu (⊥ c)", "relative_intensity": 0, "raman_active": false, "kinetic_energy": "Zn 72%, Ba 26%"}, {"frequency_cm-1": 163, "symmetry": "Eg", "relative_intensity": null, "raman_active": true, "kinetic_energy": "O 54%, Ba 46%"}, {"frequency_cm-1": 202, "symmetry": "Eu (⊥ c)", "relative_intensity": 31, "raman_active": false, "kinetic_energy": "O 68%", "motion": "shifts BO₃ groups"}, {"frequency_cm-1": 206, "symmetry": "A2u (∥ c)", "relative_intensity": 5, "raman_active": false, "kinetic_energy": "Zn 75%, O 19%", "motion": "stretches Zn–O"}, {"frequency_cm-1": 217, "symmetry": "A2g", "relative_intensity": null, "raman_active": false, "kinetic_energy": "O 100%", "motion": "turns BO₃ groups"}, {"frequency_cm-1": 225, "symmetry": "Eg", "relative_intensity": null, "raman_active": true, "kinetic_energy": "O 81%", "motion": "shifts BO₃ groups"}, {"frequency_cm-1": 252, "symmetry": "A1u", "relative_intensity": null, "raman_active": false, "kinetic_energy": "O 100%", "motion": "turns BO₃ groups"}, {"frequency_cm-1": 264, "symmetry": "Eu (⊥ c)", "relative_intensity": 7, "raman_active": false, "kinetic_energy": "O 94%", "motion": "turns BO₃ groups"}, {"frequency_cm-1": 302, "symmetry": "A1g", "relative_intensity": null, "raman_active": true, "kinetic_energy": "O 81%, B 19%", "motion": "shifts BO₃ groups"}, {"frequency_cm-1": 567, "symmetry": "Eg", "relative_intensity": null, "raman_active": true, "kinetic_energy": "O 93%", "motion": "bends BO₃ groups"}, {"frequency_cm-1": 571, "symmetry": "Eu (⊥ c)", "relative_intensity": 3, "raman_active": false, "kinetic_energy": "O 91%", "motion": "bends BO₃ groups"}, {"frequency_cm-1": 741, "symmetry": "A2u (∥ c)", "relative_intensity": 5, "raman_active": false, "kinetic_energy": "B 83%, O 17%", "motion": "bends BO₃ groups"}, {"frequency_cm-1": 779, "symmetry": "A1g", "relative_intensity": null, "raman_active": true, "kinetic_energy": "B 81%, O 19%", "motion": "bends BO₃ groups"}, {"frequency_cm-1": 917, "symmetry": "A2u (∥ c)", "relative_intensity": 0, "raman_active": false, "kinetic_energy": "O 100%", "motion": "stretches B–O symmetrically"}, {"frequency_cm-1": 930, "symmetry": "A1g", "relative_intensity": null, "raman_active": true, "kinetic_energy": "O 100%", "motion": "stretches B–O symmetrically"}, {"frequency_cm-1": 1174, "symmetry": "Eg", "relative_intensity": null, "raman_active": true, "kinetic_energy": "B 77%, O 23%", "motion": "stretches B–O antisymmetrically"}, {"frequency_cm-1": 1209, "symmetry": "Eu (⊥ c)", "relative_intensity": 100, "raman_active": false, "kinetic_energy": "B 76%, O 24%", "motion": "stretches B–O antisymmetrically"}]}, "structure": {"cell": {"a": 5.361, "c": 16.569}, "sites": [["Ba", "6c", 0, 0, 0.2239], ["Zn", "3a", 0, 0, 0], ["B", "6c", 0, 0, 0.4107], ["O", "18h", 0.1493, 0.8507, 0.5893]], "relaxed_in": "r²SCAN", "starting_structure": "a calculated one from the Open Quantum Materials Database"}, "ground_state": {"method": "r²SCAN", "program": "dft", "energy_above_hull_meV_per_atom": 22, "magnetic_order": "none"}, "notes_on_the_results": {"notes": ["The Born charges, as means over directions and each element's atoms, are 2.79 for Ba, 2.52 for Zn, 2.02 for B and −2.02 for O. A line's dipole needn't follow from the mean Born charges, since their principal values run from 0.48 to 2.79 for B and from −2.77 to −1.35 for O.", "The remaining notes are on the crystal's structure and ground state.", "The crystal lies 22 meV per atom above another structure of this formula, in space group Pca2_1."]}, "run_times": {"this_property": ["r²SCAN DFPT Γ-point phonons, permittivity and Born charges with their ground state (11 atoms, 108 k-points, further k-points of its own for the field's response): 16 s on 16 vCPUs (AMD EPYC)."]}}